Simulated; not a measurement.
{"material": "amorphous SiO₂/largely crystalline HfO₂ with an oxide layer of 75% Te and 25% Sr", "family": "dipole layers between amorphous silica and largely crystalline hafnia", "design": {"dopant": "Sr", "codopant": "Te", "share": 75}, "added_cations_1e14_per_cm2": {"Sr": 1.81, "Te": 5.44}, "method": "Learned potentials made this structure. NEP89 quenched the two films, and PET-MAD relaxed them, and then, with every mass set to 25 u, melted the middle of the stack at 5000 K, held it at 3200 K for 4.5 ps, cooled it to 1400 K in 9 ps and then to 100 K, and relaxed it. r²SCAN at 500 eV (PAW, Γ point, dipole correction) then relaxed it for up to 12 steps, towards 0.12 eV/Å. Atoms tagged 0 stayed where the potentials put them, and those tagged 2 moved as one body. The undoped stacks' and crystalline oxides' values were calculated beforehand in the DFT code, with the same PAW files. A threshold shift is the vacuum step of a blank, which is the same stack with a layer of HfO₂, less this stack's.", "check_against_measurements": "This method missed its check: for six elements, differences between mean shifts were 0.32 V off, where 0.25 was allowed and predicting no change gives 0.44. That supports a large change's direction, and not its size. The other quantities are unchecked. Measured with Sr alone, in other stacks: the most negative of five caps of unknown dose (Kirsch et al., Applied Physics Letters, 2008), whose shifts were 0.25 to 0.6 V in size (Sivasubramani et al., VLSI Symposium 2007). No measured shift was compared for Te.", "limits": "There is no silicon channel, gate metal or fixed charge, and the layer was put at the interface by hand. The potentials have no explicit long-range electrostatics. PET-MAD's energies favour large dipoles more than r²SCAN's do, so it probably exaggerates differences between layers. The slab's free faces can set its gap. The melt's height is fixed by an assumed volume for each oxide, which the added thickness mostly repeats.", "note": "This is one small glass. Its step scatters from glass to glass by 0.6 to 1.2 V, depending on the layer, so only the mean of many is a prediction. A state's shares are as the DFT code divides it among the atoms, and another division would give other shares.", "zero_of_the_shifts": "The blank only adds HfO₂ to HfO₂, which should shift nothing, yet its vacuum step lies 0.26 ± 0.05 V from that of the stack with no layer, for an unknown cause. So the zero of these shifts is unsure by about that much, and those from the blank were mostly more negative than the measured ones.", "threshold_shift_of_all_cells_V": {"mean": -0.873, "standard_error": 0.079, "cells": 127, "mean_from_the_stack_with_no_layer": -0.61}, "r2SCAN": {"vacuum_step_hafnia_less_silica_eV": -1.251, "slab_gap_eV": 3.631, "highest_filled_state_shares": {"O": 0.8, "Si": 0.0, "Hf": 0.05, "Te": 0.15, "Sr": 0.0}, "lowest_empty_state_shares": {"O": 0.46, "Si": 0.01, "Hf": 0.06, "Te": 0.47, "Sr": 0.0}, "threshold_shift_V": -0.54, "largest_force_left_eV_per_angstrom": 0.063, "dopants": {"Sr": {"effective_coordination_number": 6.82, "oxygen_bond_angstrom": 2.556, "share_of_its_oxygens_on_Si": 0.13, "share_of_its_oxygens_on_Hf": 0.8}, "Te": {"effective_coordination_number": 3.48, "oxygen_bond_angstrom": 1.946, "share_of_its_oxygens_on_Si": 0.0, "share_of_its_oxygens_on_Hf": 0.95}}, "Si_O_Si_bridges": 48, "oxygens_on_one_Si": 1, "O_O_bonds": 0}, "structure_from_the_learned_potentials": {"cell_angstrom": [10.5, 10.5, 30.0], "elements": "O O Si O Si O Si O O O O Si O Si O O Si O O O O O O Si O O O O Si O O O Si Si Si O O Si O O Si O Si O O Si Si O O Si O Si Si O Si Si O O O O O O O O O O O Si O O Si Si Hf O O Hf O Hf Hf O O O O O O Hf O Hf O O O O O Hf Hf O Hf Hf O O Hf Hf O O Hf Hf Hf O O Hf O Hf O O O O O O Hf Hf O O O Hf O Hf O O O O O O O O O O O O Hf O O O Hf Hf O O Te O O Te Te O Te O Te O Sr O O O O O O Te Sr O", "tags": "1110001100010010101011111100111101111010010011000101000010111001101101012222221122122222112122221221112112112121112222121212112111211111211211211111111111111111111111", "positions_angstrom": [[7.001, 2.626, 10.496], [3.557, 5.542, 9.903], [0.642, 6.244, 10.944], [10.055, 2.446, 9.071], [4.059, 4.326, 6.121], [10.076, 6.903, 7.912], [3.454, 5.707, 11.513], [7.84, 1.267, 12.573], [9.13, 8.247, 6.034], [6.52, 6.773, 7.875], [8.006, 0.011, 5.966], [4.409, 8.668, 10.933], [5.602, 4.932, 6.055], [1.937, 6.441, 5.813], [1.186, 7.341, 9.863], [5.473, 0.71, 6.703], [6.494, 5.407, 12.001], [7.048, 4.171, 8.107], [7.424, 6.698, 12.307], [9.766, 10.467, 7.819], [8.932, 0.409, 10.288], [5.631, 8.043, 10.04], [3.639, 9.589, 9.76], [3.09, 0.595, 9.541], [4.868, 3.387, 9.32], [9.92, 6.986, 11.722], [3.003, 5.303, 5.275], [2.064, 6.485, 7.438], [8.922, 0.195, 11.871], [7.068, 3.999, 12.709], [2.045, 3.384, 9.381], [4.953, 5.665, 12.44], [3.913, 1.186, 6.547], [8.464, 7.664, 11.48], [6.391, 3.804, 9.527], [4.872, 9.45, 12.262], [1.821, 5.76, 11.949], [9.46, 9.825, 6.329], [6.558, 5.156, 10.411], [7.665, 1.368, 8.16], [1.809, 9.397, 6.07], [8.127, 7.788, 9.891], [6.841, 5.403, 7.052], [6.835, 9.361, 8.079], [8.463, 9.162, 12.192], [0.534, 3.391, 9.973], [6.793, 7.977, 8.934], [0.389, 10.054, 5.545], [3.007, 0.001, 5.838], [3.802, 2.327, 11.908], [3.948, 2.685, 5.828], [3.454, 4.155, 9.122], [1.074, 7.456, 8.273], [0.328, 6.162, 5.508], [9.141, 1.09, 8.835], [9.542, 6.713, 6.386], [1.137, 2.082, 17.09], [3.537, 4.511, 7.601], [3.984, 1.504, 10.536], [5.299, 2.064, 12.652], [0.042, 4.924, 10.157], [3.166, 1.264, 7.993], [1.465, 8.93, 7.633], [0.527, 2.716, 11.454], [3.523, 7.418, 11.476], [2.218, 7.992, 5.308], [10.463, 0.403, 12.433], [6.821, 2.479, 12.102], [8.254, 5.712, 6.272], [1.594, 0.635, 10.267], [6.946, 0.243, 7.209], [1.182, 1.26, 11.729], [9.863, 8.85, 24.288], [2.859, 2.352, 22.719], [8.108, 4.756, 24.715], [8.112, 0.942, 23.2], [9.857, 2.354, 22.716], [4.61, 0.942, 23.203], [9.763, 2.47, 17.144], [7.709, 5.57, 17.088], [2.86, 7.6, 22.703], [1.111, 9.994, 24.72], [8.125, 6.456, 21.06], [8.114, 9.998, 24.721], [9.861, 5.073, 22.9], [6.362, 8.851, 24.292], [6.36, 10.327, 22.91], [1.113, 6.188, 23.183], [5.984, 9.479, 16.923], [8.156, 3.746, 20.711], [4.608, 9.998, 24.725], [0.901, 8.504, 16.814], [9.866, 7.6, 22.7], [2.862, 3.606, 24.301], [6.36, 3.609, 24.296], [8.109, 2.312, 24.672], [2.858, 2.35, 20.641], [9.859, 3.606, 24.298], [9.862, 10.327, 22.904], [7.081, 7.299, 18.862], [6.262, 7.782, 20.64], [4.365, 5.214, 18.812], [4.612, 2.31, 24.676], [7.93, 2.814, 16.096], [2.953, 7.889, 20.639], [1.111, 0.941, 23.198], [9.87, 2.632, 20.598], [2.408, 4.372, 18.18], [1.111, 7.552, 24.658], [0.989, 5.284, 19.361], [1.111, 4.75, 24.716], [8.164, 5.346, 19.32], [2.988, 6.298, 15.558], [1.134, 6.403, 21.076], [6.361, 5.074, 22.895], [8.114, 7.558, 24.654], [6.356, 2.353, 22.716], [2.863, 5.07, 22.902], [2.883, 7.735, 17.02], [8.112, 6.191, 23.181], [9.912, 6.573, 19.116], [4.612, 4.755, 24.717], [8.357, 1.1, 21.084], [2.861, 8.849, 24.291], [9.826, 4.003, 18.744], [6.618, 7.55, 16.911], [1.107, 2.307, 24.673], [4.592, 6.454, 20.958], [9.446, 1.494, 18.915], [6.571, 1.826, 19.146], [6.363, 7.603, 22.702], [3.285, 9.466, 17.981], [10.054, 4.274, 15.994], [8.496, 8.213, 16.218], [9.658, 0.339, 16.472], [3.148, 1.754, 18.643], [4.614, 7.557, 24.654], [1.258, 8.891, 20.512], [6.114, 2.964, 20.587], [2.861, 10.325, 22.907], [3.671, 8.787, 15.337], [4.661, 8.943, 20.359], [4.611, 6.189, 23.181], [9.906, 7.973, 20.591], [1.149, 3.738, 20.61], [4.38, 1.125, 16.457], [10.004, 9.178, 15.675], [4.75, 6.912, 17.6], [6.253, 4.767, 19.416], [4.096, 7.224, 14.275], [8.036, 0.034, 19.509], [2.556, 6.755, 18.907], [8.258, 4.59, 15.536], [3.474, 3.875, 11.801], [3.091, 2.878, 16.976], [2.546, 1.492, 12.649], [1.13, 0.028, 18.627], [9.608, 9.433, 19.208], [4.732, 3.818, 17.448], [4.155, 3.855, 20.368], [4.585, 1.404, 21.118], [5.842, 7.063, 15.041], [1.083, 1.251, 20.986], [4.843, 0.152, 18.035], [5.234, 0.01, 14.303], [7.875, 9.046, 20.9]]}, "structure_after_r2SCAN": {"cell_angstrom": [10.5, 10.5, 30.0], "elements": "O O Si O Si O Si O O O O Si O Si O O Si O O O O O O Si O O O O Si O O O Si Si Si O O Si O O Si O Si O O Si Si O O Si O Si Si O Si Si O O O O O O O O O O O Si O O Si Si Hf O O Hf O Hf Hf O O O O O O Hf O Hf O O O O O Hf Hf O Hf Hf O O Hf Hf O O Hf Hf Hf O O Hf O Hf O O O O O O Hf Hf O O O Hf O Hf O O O O O O O O O O O O Hf O O O Hf Hf O O Te O O Te Te O Te O Te O Sr O O O O O O Te Sr O", "tags": "1110001100010010101011111100111101111010010011000101000010111001101101012222221122122222112122221221112112112121112222121212112111211111211211211111111111111111111111", "positions_angstrom": [[7.034, 2.677, 10.475], [3.537, 5.558, 9.902], [0.631, 6.261, 10.942], [10.055, 2.446, 9.071], [4.059, 4.326, 6.121], [10.076, 6.903, 7.912], [3.439, 5.739, 11.514], [7.848, 1.32, 12.562], [9.13, 8.247, 6.034], [6.52, 6.773, 7.875], [8.006, 0.011, 5.966], [4.397, 8.687, 10.914], [5.602, 4.932, 6.055], [1.937, 6.441, 5.813], [1.177, 7.356, 9.861], [5.473, 0.71, 6.703], [6.453, 5.47, 11.979], [7.048, 4.171, 8.107], [7.401, 6.748, 12.29], [9.766, 10.467, 7.819], [8.923, 0.419, 10.282], [5.64, 8.075, 10.052], [3.653, 9.622, 9.758], [3.087, 0.62, 9.54], [4.861, 3.404, 9.334], [9.908, 7.006, 11.716], [3.003, 5.303, 5.275], [2.064, 6.485, 7.438], [8.924, 0.228, 11.861], [7.062, 4.069, 12.681], [2.036, 3.398, 9.374], [4.925, 5.747, 12.433], [3.913, 1.186, 6.547], [8.46, 7.698, 11.472], [6.379, 3.841, 9.524], [4.818, 9.418, 12.31], [1.808, 5.786, 11.95], [9.46, 9.825, 6.329], [6.514, 5.203, 10.393], [7.665, 1.368, 8.16], [1.809, 9.397, 6.07], [8.131, 7.802, 9.883], [6.841, 5.403, 7.052], [6.835, 9.361, 8.079], [8.465, 9.198, 12.182], [0.522, 3.413, 9.961], [6.793, 7.977, 8.934], [0.389, 10.054, 5.545], [3.007, 0.001, 5.838], [3.8, 2.37, 11.889], [3.948, 2.685, 5.828], [3.445, 4.171, 9.126], [1.074, 7.456, 8.273], [0.328, 6.162, 5.508], [9.141, 1.09, 8.835], [9.542, 6.713, 6.386], [1.175, 2.854, 16.878], [3.537, 4.511, 7.601], [3.985, 1.526, 10.531], [5.319, 2.135, 12.593], [0.031, 4.947, 10.144], [3.166, 1.264, 7.993], [1.465, 8.93, 7.633], [0.522, 2.752, 11.447], [3.48, 7.453, 11.404], [2.218, 7.992, 5.308], [10.46, 0.447, 12.421], [6.845, 2.549, 12.074], [8.254, 5.712, 6.272], [1.596, 0.659, 10.266], [6.946, 0.243, 7.209], [1.184, 1.3, 11.721], [9.911, 9.628, 24.075], [2.907, 3.131, 22.506], [8.156, 5.535, 24.502], [8.16, 1.72, 22.987], [9.905, 3.133, 22.504], [4.658, 1.72, 22.99], [9.794, 3.193, 16.933], [7.7, 6.28, 16.876], [2.908, 8.378, 22.49], [1.159, 10.772, 24.507], [8.183, 7.221, 20.846], [8.162, 10.777, 24.508], [9.909, 5.851, 22.687], [6.41, 9.629, 24.079], [6.408, 11.105, 22.698], [1.161, 6.966, 22.97], [6.01, 10.188, 16.743], [8.213, 4.51, 20.503], [4.656, 10.776, 24.513], [0.924, 9.223, 16.672], [9.914, 8.379, 22.487], [2.91, 4.384, 24.088], [6.408, 4.387, 24.083], [8.157, 3.091, 24.459], [2.903, 3.114, 20.428], [9.907, 4.385, 24.086], [9.91, 11.105, 22.692], [7.154, 8.048, 18.666], [6.297, 8.541, 20.43], [4.41, 5.946, 18.57], [4.66, 3.089, 24.463], [7.865, 3.488, 16.052], [3.0, 8.631, 20.425], [1.159, 1.72, 22.986], [9.916, 3.383, 20.384], [2.439, 5.099, 17.94], [1.159, 8.33, 24.446], [1.038, 6.025, 19.145], [1.159, 5.529, 24.504], [8.21, 6.089, 19.111], [3.059, 6.92, 15.494], [1.178, 7.158, 20.858], [6.409, 5.852, 22.682], [8.162, 8.336, 24.441], [6.404, 3.131, 22.503], [2.911, 5.849, 22.69], [2.9, 8.44, 16.807], [8.16, 6.969, 22.968], [9.962, 7.31, 18.906], [4.66, 5.533, 24.504], [8.426, 1.846, 20.87], [2.909, 9.627, 24.078], [9.873, 4.74, 18.518], [6.664, 8.264, 16.732], [1.155, 3.086, 24.46], [4.646, 7.222, 20.766], [9.51, 2.222, 18.714], [6.624, 2.607, 18.969], [6.411, 8.382, 22.489], [3.33, 10.204, 17.733], [9.959, 4.961, 15.717], [8.529, 8.971, 16.046], [9.72, 1.06, 16.278], [3.199, 2.511, 18.406], [4.662, 8.335, 24.441], [1.31, 9.63, 20.283], [6.151, 3.739, 20.381], [2.909, 11.103, 22.694], [3.573, 9.38, 15.028], [4.7, 9.692, 20.126], [4.659, 6.968, 22.969], [9.944, 8.71, 20.378], [1.19, 4.493, 20.396], [4.427, 1.796, 16.212], [10.053, 9.889, 15.515], [4.813, 7.662, 17.435], [6.29, 5.537, 19.218], [4.097, 7.788, 14.071], [8.084, 0.778, 19.307], [2.608, 7.473, 18.701], [8.142, 5.207, 15.358], [3.478, 3.914, 11.796], [3.126, 3.621, 16.743], [2.544, 1.542, 12.628], [1.173, 0.772, 18.423], [9.641, 10.179, 19.009], [4.774, 4.545, 17.223], [4.174, 4.625, 20.144], [4.622, 2.177, 20.904], [5.853, 7.906, 14.841], [1.135, 2.01, 20.766], [4.858, 0.892, 17.818], [5.419, 0.298, 14.307], [7.905, 9.822, 20.706]]}, "run_times": ["melt and quench of 2 cells with the learned potential PET-MAD, 64 runs (166 atoms): 2,461 to 4,590 s each on 4 vCPUs (AMD EPYC, Intel Xeon).", "r²SCAN relaxation, 128 runs (166 atoms): 135 to 1,340 s each on 16 vCPUs (AMD EPYC, Intel Xeon).", "HSE06 single point, 3 runs (166 atoms): 553 to 999 s each on 16 vCPUs (AMD EPYC, Intel Xeon)."]}